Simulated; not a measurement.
{"title": "Dissociative adsorption, on bare Cu(100): ZnEt₂ dissociates at its bond to Et", "sort": "dissociative adsorption", "process": "Steps of this sort occur in chemical vapour and atomic layer deposition. These molecules and this surface are one of many combinations that were calculated for comparison, and need not be a working process.", "equation": "ZnEt₂ → ZnEt* + Et*", "notation": "A star marks what is bound to the surface. Et is ethyl.", "surface": "bare Cu(100)", "molecules": ["ZnEt₂, diethylzinc (DEZ)"], "series": [{"series": "on several surfaces: ZnEt₂ dissociates at its bond to Et", "what_changes": "the surface", "here": "bare Cu(100)"}], "method": {"slab": "The slab was cut from the bulk crystal, with 4 atomic layers. The lowest 2 are held at the bulk's places. The cell has r²SCAN+rVV10's own lattice constants. For this record DFT relaxed all but the 32 held atoms of the slab's 64 (Cu₆₄), in a periodic cell of 10.07 by 10.07 Å at 90° (1.01 nm²) that is 25 Å high.", "dft": "Plane-wave PAW DFT in our DFT code, with a cutoff of 510 eV (around which the plane waves fade out), a 4×4 mesh of k-points shifted from Γ by 0.5 and 0.5 of a step, Gaussian smearing of 0.2 eV and a dipole correction. Each gas is one molecule in a box, at the same cutoff. Structures were converged on r²SCAN+rVV10's own forces, to 0.03 eV/Å unless a doubt says otherwise, by our optimiser, in which a learned potential only chooses the next point. Each energy is then a single point with a search for lower electronic states, magnetic ones included. The values in rev-vdW-DF2 and RPBE are such single points on r²SCAN+rVV10's structures, and not those methods' own minima or saddles. RPBE has no dispersion term, so can put a state that dispersion binds, as it does a large adsorbed molecule, far too high.", "search": "Paths were searched with the potential PET-MAD (PET-MAD-S 1.6, learned from r²SCAN without spin), with D3(BJ) added. From 6 choices of reacting atoms it relaxed 288 poses with the bonds half made, tried to climb from 47 of them to saddles, and drove the bonds from 52 other starts, and found 4 paths, repeats included. The choices were of these sorts: over one Cu atom; with the molecule's Zn brought to a Cu atom bonded to eight Cu, and its C to a Cu atom bonded to eight Cu. A second learned potential made 184 further searches for saddles and relaxed 200 poses of the adsorbed gas. The path that is given began as the second potential's proposal. 5 of the lowest paths were then tried in DFT. The record gives one that runs downhill from the gas if there is one, and otherwise the lowest, preferring those without side reactions. A lower path, or another reaction altogether, may exist. Any barrier between the gas and the path's start wasn't searched for in DFT.", "zero_point_terms": "They are harmonic, from the vibrations of 17 atoms at and around the reacting bonds, with all the others held. Each is for r²SCAN+rVV10's own states, and needn't suit a method whose value is between others.", "warnings": "The optimiser's points go through the program's interface for dynamics, which can warn of a trajectory's energy whenever the search jumps to an unrelated structure. A real change of electronic state at a given structure shows against its single point, and is then listed as a doubt."}, "known_errors": ["This sort of step missed our check against measurements. Against 10 barriers from the gas to the dissociation of H₂, CH₄ and NH₃ on elemental metals, derived from experiments, r²SCAN+rVV10 was off by 0.34 eV on average (55% of their mean size), and too low in 9. Of 24 differences over 0.3 eV between those cases, r²SCAN+rVV10 had the right sign in 24, and was off by 0.26 eV (35%) on average. Most of the references are for a rigid face, where ours relaxes. That of H₂ on Ru is on the way in from the gas, where ours is a later saddle. No precursor was checked.", "In 97 random steps of this kind, searched with one potential, a second search with twice the tries found a path more than 0.1 eV lower, or one with no barrier, in 16, where barriers averaged 0.9 eV. Three slower ones hadn't ended, and neither search can find a mechanism that wasn't among its routes.", "On our structures, mostly of non-metals, VASP's single points repeated 133 of r²SCAN+rVV10's barriers to 0.008 eV on average (1% of their mean size), and 159 reaction energies to 0.012 eV (1%). A finer k-mesh moved such values by under 0.01 eV on average (under 1%), and by 0.17 eV at most.", "Energies are electronic ones, extrapolated to no smearing, with no zero-point, thermal or entropy terms and no spin–orbit coupling. They hold for this slab and coverage, and the slab's size wasn't varied for this case."], "doubts": ["Some of these results are doubtful; see the notes after them."], "reacting_bonds": {"site_and_mechanism": "with the molecule's Zn brought to a Cu atom bonded to eight Cu, and its C to a Cu atom bonded to eight Cu", "bonds_to_break": ["Zn65–C67"], "pairs_that_the_search_drew_together": ["Zn65–Cu64", "C67–Cu49"]}, "outcome": "No barrier was found along this path. DFT followed it downhill to the reacted state. It starts 1.58 eV below the reactants apart, with the gas's nearest atom 2.1 Å from one of the surface's. That took a rough scan of the bonds' lengths out of a shallow minimum, which rose by no more than 0.01 eV.", "values": [{"quantity": "barrier from the path's start to its end", "definition": "No saddle was found, in r²SCAN+rVV10. The other methods didn't test that.", "eV": {"r²SCAN+rVV10": 0.0}}, {"quantity": "reaction energy", "definition": "The energy of the path's end less that of the reactants apart. It's negative where the step releases energy. The product is the minimum in which this path ends, and may not be the lowest.", "eV": {"r²SCAN+rVV10": -1.65, "rev-vdW-DF2": -1.15, "RPBE": 0.05}, "agreement": "The slab's 2 methods with dispersion agree on the sign, and span 0.50 eV, or 30% of r²SCAN+rVV10's value. RPBE, without dispersion, has the opposite sign to r²SCAN+rVV10.", "zero_point_term_to_add_eV": {"r²SCAN+rVV10": -0.03}}, {"quantity": "reaction energy to the lowest product found", "definition": "The same equation's energy, to the lowest product of a separate search over sites and conformers, which a learned potential proposed and DFT relaxed. No path to that product was calculated. This case's series take this value. Its route or site, before it relaxed: with the molecule's Zn brought to a Cu atom bonded to eight Cu, and its C to a Cu atom bonded to eight Cu. In it Zn65 is bonded to C67, Cu51, Cu52, Cu63 and Cu64; C74 is bonded to H79, H78, C73, Cu53 and Cu56.", "eV": {"r²SCAN+rVV10": -1.8, "rev-vdW-DF2": -1.29, "RPBE": -0.09}, "agreement": "The slab's 2 methods with dispersion agree on the sign, and span 0.51 eV, or 28% of r²SCAN+rVV10's value. RPBE, without dispersion, has the same sign as r²SCAN+rVV10."}], "states": {"about": "All of these are r²SCAN+rVV10's, unless a key names another method. An atom's number is its place in the cell, and a bonded neighbour is any atom within about 1.3 times the sum of the covalent radii, which at a saddle can be a mere contact. Energies count from the surface before the step, with any arriving gas far away. Where a molecule has no bound empty level, its LUMO is a state of its box. A d band's centre is taken from 10 eV below the Fermi level to 5 eV above. The dipole is the whole cell's, and is positive where its positive end is on top.", "in_order": [{"state": "the surface before the step", "is": "a minimum", "bonded_neighbours_Å": {"Cu49": "8 Cu at 2.49 to 2.52", "Cu64": "8 Cu at 2.49 to 2.52"}, "bader_charges_e": {"Cu49": -0.02, "Cu64": -0.02}, "work_function_eV": 4.66, "d_band_centres_from_the_fermi_level_eV": {"Cu49": -2.52, "Cu64": -2.52}, "dipole_e_Å": 0.01}, {"state": "the arriving gas", "is": "a molecule of ZnC₄H₁₀", "lengths_Å": {"Zn65–C67": 1.93}, "bonded_neighbours_Å": {"Zn65": "C67 1.93, C74 1.93", "C67": "H72 1.10, H71 1.10, C66 1.53, Zn65 1.93"}, "bader_charges_e": {"Zn65": 0.78, "C67": -0.31}, "homo_lumo_gap_eV": {"r²SCAN+rVV10": 5.15}}, {"state": "the path's start", "is": "a minimum", "energy_eV": -1.58, "lengths_Å": {"Zn65–C67": 2.41, "Zn65–Cu64": 2.5, "C67–Cu49": 2.06}, "bonded_neighbours_Å": {"Cu49": "C67 2.06, Zn65 2.42, 8 Cu at 2.53 to 2.61", "Cu64": "8 Cu at 2.48 to 2.53, Zn65 2.50", "Zn65": "C74 1.97, C67 2.41, Cu49 2.42, Cu64 2.50, Cu52 2.52, Cu61 2.57", "C67": "H72 1.10, H71 1.11, C66 1.52, Cu49 2.06, Zn65 2.41"}, "bader_charges_e": {"Cu49": 0.12, "Cu64": -0.02, "Zn65": 0.57, "C67": -0.28, "sum over the atoms from the gas": -0.11}, "work_function_eV": 4.33, "dipole_e_Å": 0.18, "other_bonds_since_the_reactants": "Cu49–Zn65, Cu52–Zn65 and Cu61–Zn65 formed"}, {"state": "the path's end", "is": "a minimum", "energy_eV": -1.65, "lengths_Å": {"Zn65–C67": 3.06, "Zn65–Cu64": 2.44, "C67–Cu49": 2.1}, "bonded_neighbours_Å": {"Cu49": "C67 2.10, 8 Cu at 2.45 to 2.62, Zn65 2.58", "Cu64": "Zn65 2.44, 8 Cu at 2.46 to 2.52", "Zn65": "C74 1.96, Cu64 2.44, Cu52 2.49, Cu61 2.57, Cu49 2.58", "C67": "H72 1.10, H71 1.12, C66 1.53, Cu49 2.10, Cu50 2.20"}, "bader_charges_e": {"Cu49": 0.14, "Cu64": -0.06, "Zn65": 0.49, "C67": -0.3, "sum over the atoms from the gas": -0.18}, "work_function_eV": 4.38, "dipole_e_Å": 0.16, "other_bonds_since_the_reactants": "Cu49–Zn65, Cu50–C67, Cu52–Zn65 and Cu61–Zn65 formed"}]}, "structures": {"about": "Positions in Å of the reacting groups and the atoms that hold them, with the vacuum along +z. The slab is periodic in its plane, so two bonded atoms may be printed a cell apart. The minima and saddles are r²SCAN+rVV10's.", "the path's start": "Cu49 5.01 5.05 11.51; Cu50 5.04 7.57 11.33; Cu52 5.04 2.48 11.30; Cu61 2.48 5.03 11.32; Cu64 2.52 2.52 11.30; Zn65 3.77 3.71 13.11; C66 6.44 5.13 14.15; C67 5.17 5.63 13.49; H68 6.61 5.61 15.13; H69 6.44 4.05 14.30; H70 7.33 5.36 13.54; H71 5.23 6.73 13.33; H72 4.32 5.56 14.19; C73 3.12 1.28 14.65; C74 3.35 2.78 14.80; H75 2.28 1.06 13.97; H76 4.00 0.77 14.24; H77 2.88 0.81 15.61; H78 2.47 3.27 15.21; H79 4.18 2.98 15.48", "the path's end": "Cu49 5.02 5.09 11.50; Cu50 5.05 7.54 11.41; Cu52 5.02 2.53 11.32; Cu61 2.49 5.00 11.33; Cu64 2.51 2.50 11.29; Zn65 3.68 3.60 13.12; C66 6.36 5.88 14.01; C67 5.12 6.30 13.22; H68 6.32 6.23 15.04; H69 6.48 4.79 14.04; H70 7.28 6.29 13.56; H71 5.05 7.42 13.29; H72 4.21 6.00 13.75; C73 3.42 1.81 15.36; C74 3.62 3.29 15.06; H75 2.49 1.43 14.94; H76 4.24 1.20 14.95; H77 3.39 1.62 16.44; H78 2.81 3.89 15.47; H79 4.56 3.67 15.49"}, "notes_on_the_results": {"doubts": ["The path's start is a minimum at -1.58 eV in r²SCAN+rVV10, in which Zn65–C67 parted already. No saddle was located for that, and the path covers only the way on from there."]}, "run_times": ["search for the step's paths with the learned potential PET-MAD and D3(BJ) (79 atoms): 5,888 s on 16 vCPUs (AMD EPYC).", "first guesses at the step's saddles with the learned potential PET-MAD and D3(BJ) (79 atoms): 287 s on 16 vCPUs (AMD EPYC).", "searches for saddles and their ends with a learned potential, and not DFT, 3 runs (79 atoms): 26 to 196 s each on one shared H100.", "turning groups about their bonds, with no energies: 2 s on 4 vCPUs (AMD EPYC).", "relaxations with a learned potential, and not DFT, 2 runs (79 atoms): 32 to 55 s each on one shared H100.", "checks of the proposed structures with the learned potential PET-MAD and D3(BJ), 2 runs (79 atoms): 14 to 84 s each on 8 vCPUs (AMD EPYC).", "r²SCAN+rVV10 relaxation in our DFT code, with the learned potential PET-MAD choosing the steps, 9 runs (64 to 79 atoms): 91 to 1,046 s each on 16 vCPUs (AMD EPYC, Intel Xeon).", "r²SCAN+rVV10 single point in our DFT code, with a search for lower electronic states, 11 runs (64 to 79 atoms): 460 to 1,831 s each on 16 vCPUs (AMD EPYC, AMD EPYC 9755, Intel Xeon, Intel Xeon 6975P-C, Intel Xeon Platinum 8488C).", "r²SCAN+rVV10 relaxation of a molecule in our DFT code, with the learned potential PET-MAD choosing the steps (15 atoms): 26 s on 8 vCPUs (AMD EPYC).", "r²SCAN+rVV10 single point of a molecule in our DFT code, with a search for lower electronic states (15 atoms): 30 s on 8 vCPUs (AMD EPYC).", "r²SCAN+rVV10 search for saddles and their ends in our DFT code, with the learned potential PET-MAD choosing the steps (79 atoms): 13,149 s on 16 vCPUs (Intel Xeon).", "search for the lowest product with the learned potential PET-MAD and D3(BJ) (79 atoms): 678 s on 16 vCPUs (AMD EPYC).", "rev-vdW-DF2 single point in our DFT code, with a search for lower electronic states, 2 runs (64 to 79 atoms): 523 to 1,208 s each on 16 vCPUs (AMD EPYC, Intel Xeon).", "RPBE single point in our DFT code, with a search for lower electronic states, 2 runs (64 to 79 atoms): 365 to 462 s each on 16 vCPUs (AMD EPYC, Intel Xeon 6975P-C).", "rev-vdW-DF2 single point of a molecule in our DFT code, with a search for lower electronic states (15 atoms): 25 s on 8 vCPUs (Intel Xeon).", "RPBE single point of a molecule in our DFT code, with a search for lower electronic states (15 atoms): 13 s on 8 vCPUs (Intel Xeon).", "rev-vdW-DF2 single points on 2 structures in our DFT code, with a search for lower electronic states (79 atoms): 814 s on 16 vCPUs (AMD EPYC).", "RPBE single points on 2 structures in our DFT code, with a search for lower electronic states (79 atoms): 1,567 s on 16 vCPUs (Intel Xeon).", "r²SCAN+rVV10 force constants by finite differences in our DFT code, 3 runs (64 to 79 atoms): 447 to 14,296 s each on 16 vCPUs (AMD EPYC, Intel Xeon).", "r²SCAN+rVV10 force constants by finite differences in our DFT code (15 atoms): 472 s on 8 vCPUs (Intel Xeon)."]}